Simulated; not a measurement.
{"formula": "SnSe", "space_group": "Pnma", "property": "dielectric response", "method": {"name": "r²SCAN perturbation theory for the field, and r²SCAN+rVV10 finite displacements for the vibrations, at 0 K", "program": "dft", "known_error": "In our tests against measurements, in r²SCAN, electronic permittivities of main-group and closed-shell compounds were typically 4% too high (65 crystals), and static ones from 20 to 40 were 16% off (20, mostly measured at room temperature)."}, "notes": ["In our tests on crystals that have gaps under 1.5 eV and no Pb or Bi, the electronic permittivity was up to 40% off.", "The indices and the reflectance, at normal incidence, hold well below the gap and above the vibrations, and the polarisability is by Clausius and Mossotti's relation. A single permittivity is a mean over directions, and the single index and the reflectance follow from the mean electronic permittivity. The principal indices are listed lowest first, and the birefringence is their spread.", "Tensors have x along a and y in the plane of a and b, and a Born tensor is that of the atom at its site's listed position, with a row for each direction of the field.", "The listed frequencies are harmonic, at Γ and transverse, with each degenerate set given once. Stability away from Γ wasn't calculated.", "The values leave out spin–orbit coupling."], "caution": "The crystal's structure or ground state is in some doubt; see the notes after the results.", "structure": {"cell": {"a": 11.528, "b": 4.121, "c": 4.576}, "sites": [["Sn", "4c", 0.1179, 0.25, 0.1161], ["Se", "4c", 0.3536, 0.25, 0.0145]], "relaxed_in": "r²SCAN+rVV10", "starting_structure": "a calculated one from the Materials Project"}, "values": {"static_permittivity": 30.5, "electronic_permittivity": 15.1, "ionic_permittivity": 15.4, "refractive_index": 3.88, "principal_refractive_indices": [3.776, 3.837, 4.036], "birefringence": 0.259, "reflectance_below_the_gap": 0.349, "electronic_polarisability_Å3_per_formula_unit": 10.7, "static_permittivity_tensor": [[28.5, 0, 0], [0, 37.0, 0], [0, 0, 26.1]], "electronic_permittivity_tensor": [[14.7, 0, 0], [0, 16.3, 0], [0, 0, 14.3]], "born_charges_e": [{"site": "Sn", "mean": 3.54, "tensor": [[3.57, 0, 0.07], [0, 3.87, 0], [-0.71, 0, 3.19]]}, {"site": "Se", "mean": -3.54, "tensor": [[-3.57, 0, 0.67], [0, -3.87, 0], [0.68, 0, -3.19]]}], "infrared_active_frequencies_cm-1": [61, 77, 117, 136, 144, 150, 158], "permittivity_that_each_adds": [0.27, 1.06, 6.92, 3.98, 2.12, 0.78, 0.33], "other_optical_frequencies_cm-1": [35, 35, 52, 54, 58, 70, 76, 125, 134, 141, 151, 151, 160, 193], "highest_polar_longitudinal_frequency_cm-1": 190}, "measured": ["Measured: electronic permittivity 16 (single crystal, along c, 295 K, far-infrared reflectance).", "Measured: electronic permittivity 18 (single crystal, along b, 295 K, far-infrared reflectance).", "Measured: refractive index 3.9 (orthorhombic distorted rock salt, 300 K).", "Measured: static permittivity 45 (orthorhombic, distorted NaCl)."], "ground_state": {"method": "r²SCAN+rVV10", "program": "dft", "energy_above_hull_meV_per_atom": 0, "magnetic_order": "none"}, "notes_on_the_results": {"notes": ["Light that passes straight through the layers has indices of 3.776 and 4.036, which differ by 0.259.", "Of the 15.4 that the ions add to the mean permittivity, 6.92 comes from the vibration at 117 cm⁻¹ (kinetic energy 60% Se and 40% Sn), 3.98 from that at 136 cm⁻¹ (61% Se and 39% Sn) and 2.12 from that at 144 cm⁻¹ (50% Sn and 50% Se). The lowest vibration that adds 0.1 or more is at 61 cm⁻¹ (73% Sn and 27% Se), and adds 0.27. The polar vibrations' mean frequency, weighted by what each adds and taken over inverse squares, is 118 cm⁻¹.", "The lowest optical vibration's kinetic energy is 69% Sn and 31% Se, and the highest one's 65% Se and 35% Sn.", "The structure's symmetry forbids piezoelectricity.", "The remaining notes are on the crystal's structure and ground state.", "At its size, the gap in r²SCAN+rVV10 is typically 20 to 40% too narrow, by our tests, and can be under half the real one."]}, "run_times": {"this_property": ["r²SCAN+rVV10 finite-difference Γ-point phonons with their ground state (8 atoms, 100 k-points): 4.2 min on 16 vCPUs (Intel Xeon).", "r²SCAN DFPT permittivity and Born charges with their ground state (8 atoms, 100 k-points, 1,008-point k-mesh for the field's response in a reduced basis): 3.1 min on 16 vCPUs (Intel Xeon).", "Together these used 1.9 vCPU-hours."]}}